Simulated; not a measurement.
{"series": "Ions by the loss of H from MH2Me2, in the gas", "what_changes": "the central atom, M", "about": "These values are gathered from the members' own records, and the series may have further members that aren't given here. A pair of members is compared in the methods that have both. The methods disagree on it if two put it in opposite orders, each by more than any stated margin, and it's otherwise too close to tell if one is within that margin. Signs are counted likewise. A percentage is null where the mean size is within the margin. Agreement between methods doesn't show that they're right.", "quantities": [{"quantity": "the threshold at 0 K of dissociative attachment, with the electron on what is lost, in eV", "methods_and_checks": ["A threshold is the least energy that an electron has to bring for the parts at rest, with no barrier or resonance calculated, and a negative one means that the step gives out energy. Single points in PySCF, in a triple-zeta basis with diffuse functions (quadruple zeta for CCSD(T)), on ωB97X-D3(BJ) structures, with a shared spin–orbit shift and, unless the value is vertical, zero-point energy. A member may never have been made. Each ion has the lowest form that any start reached. Other isomers weren't searched for, and may lie lower. Thresholds of attachment aren't checked against measurements."], "members": [{"member": "e⁻ + SiH2Me2 → SiHMe2 + H⁻", "ωB97M-V": 3.25, "PBE0-D3(BJ)": 3.18, "r²SCAN-D4": 3.1, "B2GP-PLYP-D3(BJ)": 3.38, "CCSD(T)": 3.26}, {"member": "e⁻ + GeH2Me2 → GeHMe2 + H⁻", "ωB97M-V": 2.83, "PBE0-D3(BJ)": 2.9, "r²SCAN-D4": 2.82, "B2GP-PLYP-D3(BJ)": 3.04, "CCSD(T)": 2.93}, {"member": "e⁻ + SnH2Me2 → SnHMe2 + H⁻", "ωB97M-V": 2.48, "PBE0-D3(BJ)": 2.54, "r²SCAN-D4": 2.44, "B2GP-PLYP-D3(BJ)": 2.65, "CCSD(T)": 2.54}], "agreement": {"margin": 0.05, "all methods": {"on_each_member's_sign": {"agree": 3, "disagree": 0}, "on_each_pair's_order": {"agree": 3, "disagree": 0}}, "PBE0-D3(BJ) against ωB97M-V": {"on_each_member's_sign": {"agree": 3, "disagree": 0}, "on_each_pair's_order": {"agree": 3, "disagree": 0}, "mean_difference": 0.02, "mean_absolute_difference_as_percent_of_the_mean_size": 2.3, "mean_absolute_difference_in_changes_between_members_as_percent_of_their_mean_size": 18.2}, "r²SCAN-D4 against ωB97M-V": {"on_each_member's_sign": {"agree": 3, "disagree": 0}, "on_each_pair's_order": {"agree": 3, "disagree": 0}, "mean_difference": -0.0667, "mean_absolute_difference_as_percent_of_the_mean_size": 2.3, "mean_absolute_difference_in_changes_between_members_as_percent_of_their_mean_size": 18.2}, "B2GP-PLYP-D3(BJ) against ωB97M-V": {"on_each_member's_sign": {"agree": 3, "disagree": 0}, "on_each_pair's_order": {"agree": 3, "disagree": 0}, "mean_difference": 0.17, "mean_absolute_difference_as_percent_of_the_mean_size": 6.0, "mean_absolute_difference_in_changes_between_members_as_percent_of_their_mean_size": 10.4}, "CCSD(T) against ωB97M-V": {"on_each_member's_sign": {"agree": 3, "disagree": 0}, "on_each_pair's_order": {"agree": 3, "disagree": 0}, "mean_difference": 0.0567, "mean_absolute_difference_as_percent_of_the_mean_size": 2.0, "mean_absolute_difference_in_changes_between_members_as_percent_of_their_mean_size": 11.7}}}, {"quantity": "the threshold at 0 K of dissociative ionisation, in eV", "methods_and_checks": ["A threshold is the least energy that an electron has to bring for the parts at rest, with no barrier or resonance calculated, and a negative one means that the step gives out energy. Single points in PySCF, in a triple-zeta basis with diffuse functions (quadruple zeta for CCSD(T)), on ωB97X-D3(BJ) structures, with a shared spin–orbit shift and, unless the value is vertical, zero-point energy. A member may never have been made. Each ion has the lowest form that any start reached. Other isomers weren't searched for, and may lie lower. The check that follows covers only the members that are marked as within it. On 16 measured thresholds of dissociative ionisation (of halomethanes, three hydrides and three carbonyls), ωB97M-V is off by a mean of 0.25 eV (2.1%), which passes the limit of 3% that was set beforehand, as do its trends."], "members": [{"member": "e⁻ + SiH2Me2 → SiHMe2⁺ + H + 2 e⁻", "ωB97M-V": 10.57, "PBE0-D3(BJ)": 10.53, "r²SCAN-D4": 10.61, "B2GP-PLYP-D3(BJ)": 10.55, "CCSD(T)": 10.73}, {"member": "e⁻ + GeH2Me2 → GeHMe2⁺ + H + 2 e⁻", "ωB97M-V": 10.28, "PBE0-D3(BJ)": 10.22, "r²SCAN-D4": 10.34, "B2GP-PLYP-D3(BJ)": 10.25, "CCSD(T)": 10.43}, {"member": "e⁻ + SnH2Me2 → SnHMe2⁺ + H + 2 e⁻", "ωB97M-V": 9.89, "PBE0-D3(BJ)": 9.79, "r²SCAN-D4": 9.89, "B2GP-PLYP-D3(BJ)": 9.8, "CCSD(T)": 9.97}], "agreement": {"margin": 0.05, "all methods": {"on_each_member's_sign": {"agree": 3, "disagree": 0}, "on_each_pair's_order": {"agree": 3, "disagree": 0}}, "PBE0-D3(BJ) against ωB97M-V": {"on_each_member's_sign": {"agree": 3, "disagree": 0}, "on_each_pair's_order": {"agree": 3, "disagree": 0}, "mean_difference": -0.0667, "mean_absolute_difference_as_percent_of_the_mean_size": 0.7, "mean_absolute_difference_in_changes_between_members_as_percent_of_their_mean_size": 8.8}, "r²SCAN-D4 against ωB97M-V": {"on_each_member's_sign": {"agree": 3, "disagree": 0}, "on_each_pair's_order": {"agree": 3, "disagree": 0}, "mean_difference": 0.0333, "mean_absolute_difference_as_percent_of_the_mean_size": 0.3, "mean_absolute_difference_in_changes_between_members_as_percent_of_their_mean_size": 8.8}, "B2GP-PLYP-D3(BJ) against ωB97M-V": {"on_each_member's_sign": {"agree": 3, "disagree": 0}, "on_each_pair's_order": {"agree": 3, "disagree": 0}, "mean_difference": -0.0467, "mean_absolute_difference_as_percent_of_the_mean_size": 0.5, "mean_absolute_difference_in_changes_between_members_as_percent_of_their_mean_size": 10.3}, "CCSD(T) against ωB97M-V": {"on_each_member's_sign": {"agree": 3, "disagree": 0}, "on_each_pair's_order": {"agree": 3, "disagree": 0}, "mean_difference": 0.13, "mean_absolute_difference_as_percent_of_the_mean_size": 1.3, "mean_absolute_difference_in_changes_between_members_as_percent_of_their_mean_size": 11.8}}}, {"quantity": "the threshold at 0 K of dissociative attachment, with the electron on what remains, in eV", "methods_and_checks": ["A threshold is the least energy that an electron has to bring for the parts at rest, with no barrier or resonance calculated, and a negative one means that the step gives out energy. Single points in PySCF, in a triple-zeta basis with diffuse functions (quadruple zeta for CCSD(T)), on ωB97X-D3(BJ) structures, with a shared spin–orbit shift and, unless the value is vertical, zero-point energy. A member may never have been made. Each ion has the lowest form that any start reached. Other isomers weren't searched for, and may lie lower. Thresholds of attachment aren't checked against measurements."], "members": [{"member": "e⁻ + SiH2Me2 → SiHMe2⁻ + H", "ωB97M-V": 3.01, "PBE0-D3(BJ)": 2.95, "r²SCAN-D4": 3.0, "B2GP-PLYP-D3(BJ)": 3.06, "CCSD(T)": 3.0}, {"member": "e⁻ + GeH2Me2 → GeHMe2⁻ + H", "ωB97M-V": 2.32, "PBE0-D3(BJ)": 2.31, "r²SCAN-D4": 2.3, "B2GP-PLYP-D3(BJ)": 2.35, "CCSD(T)": 2.36}, {"member": "e⁻ + SnH2Me2 → SnHMe2⁻ + H", "ωB97M-V": 1.64, "PBE0-D3(BJ)": 1.59, "r²SCAN-D4": 1.55, "B2GP-PLYP-D3(BJ)": 1.57, "CCSD(T)": 1.6}], "agreement": {"margin": 0.05, "all methods": {"on_each_member's_sign": {"agree": 3, "disagree": 0}, "on_each_pair's_order": {"agree": 3, "disagree": 0}}, "PBE0-D3(BJ) against ωB97M-V": {"on_each_member's_sign": {"agree": 3, "disagree": 0}, "on_each_pair's_order": {"agree": 3, "disagree": 0}, "mean_difference": -0.04, "mean_absolute_difference_as_percent_of_the_mean_size": 1.7, "mean_absolute_difference_in_changes_between_members_as_percent_of_their_mean_size": 3.6}, "r²SCAN-D4 against ωB97M-V": {"on_each_member's_sign": {"agree": 3, "disagree": 0}, "on_each_pair's_order": {"agree": 3, "disagree": 0}, "mean_difference": -0.04, "mean_absolute_difference_as_percent_of_the_mean_size": 1.7, "mean_absolute_difference_in_changes_between_members_as_percent_of_their_mean_size": 5.8}, "B2GP-PLYP-D3(BJ) against ωB97M-V": {"on_each_member's_sign": {"agree": 3, "disagree": 0}, "on_each_pair's_order": {"agree": 3, "disagree": 0}, "mean_difference": 0.00333, "mean_absolute_difference_as_percent_of_the_mean_size": 2.2, "mean_absolute_difference_in_changes_between_members_as_percent_of_their_mean_size": 8.8}, "CCSD(T) against ωB97M-V": {"on_each_member's_sign": {"agree": 3, "disagree": 0}, "on_each_pair's_order": {"agree": 3, "disagree": 0}, "mean_difference": -0.00333, "mean_absolute_difference_as_percent_of_the_mean_size": 1.3, "mean_absolute_difference_in_changes_between_members_as_percent_of_their_mean_size": 5.8}}}]}